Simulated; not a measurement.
{"formula": "KLi2CeSb2", "space_group": "P-3m1", "property": "effective masses", "method": {"name": "r²SCAN+rVV10 without spin–orbit coupling or phonons, as the bare bands' conductivity masses, averaged over each edge's carriers at 300 K", "program": "The DFT code and BoltzTraP2 26.3.1", "known_error": "We have no test on magnets or on bands as narrow as its holes', whose masses depend strongly on the functional, and whose real carriers often hop as small polarons."}, "notes": ["A carrier's mass is the harmonic mean over directions.", "The distance to the next band is the least at one k-point, among the states within 0.1 eV of the edge.", "The masses are averaged over magnetic domains.", "Spin–orbit coupling on its heavy atoms can change the masses markedly.", "The moments are held in their order, which a real crystal may have lost at 300 K. Another order, even of nearly the same energy, can halve or double a heavy mass.", "Values are capped at 50 mₑ. A heavier mass is only rough, and the interpolation's noise can make it far too light.", "The remaining notes are on the crystal's structure and ground state.", "r²SCAN leaves the 4f electron of trivalent Ce at the Fermi level, which can make an insulator a metal. A partly filled 4f shell has several states in r²SCAN, and a calculation can end in one that is up to 0.1 eV per atom above the lowest.", "In our tests on intermetallic compounds and pnictides of trivalent Ce, HSE06 narrowed the gap in over a third, and widened it in most others. So the gap in r²SCAN+rVV10 can be too wide as well as too narrow.", "r²SCAN+rVV10 can choose the wrong magnetic order, or give one to a crystal that really has none."], "caution": "Some of these results are doubtful; see the notes after them.", "structure": {"cell": {"a": 4.736, "c": 8.761}, "sites": [["K", "1a", 0, 0, 0], ["Li", "2d", "1/3", "2/3", 0.2589], ["Ce", "1b", 0, 0, 0.5], ["Sb", "2d", "1/3", "2/3", 0.711]], "relaxed_in": "r²SCAN+rVV10", "starting_structure": "a calculated one, made by putting other elements into a structure from the Materials Project or the Crystallography Open Database and relaxing it with the learned potential PET-OMat"}, "values": {"electron_mass_mₑ": 1.4, "electron_masses_by_direction_mₑ": {"in the ab plane": 1.2, "along c": 1.8}, "electron_density_of_states_mass_mₑ": 2.9, "effective_density_of_conduction_states_at_300_K_per_cm3": 1.3e+20, "distance_to_the_next_conduction_band_of_its_spin_eV": 0.0, "hole_mass_mₑ": "over 50", "hole_masses_by_direction_mₑ": {"in the ab plane": "over 50", "along c": "over 50"}, "hole_density_of_states_mass_mₑ": 22, "effective_density_of_valence_states_at_300_K_per_cm3": 2.6e+21, "distance_to_the_next_valence_band_of_its_spin_eV": 0.25}, "ground_state": {"method": "r²SCAN+rVV10", "program": "dft", "energy_above_hull_meV_per_atom": 0, "magnetic_order": "antiferromagnetic"}, "notes_on_the_results": {"notes": ["Holes: 81 mₑ in the ab plane and 900 along c, with a harmonic mean of 120. Their density-of-states mass, with all bands and valleys, is 22.3 mₑ. At the edge's own wavevector, the next band of its spin lies 1.11 eV lower. Among the states within 0.1 eV of the edge, that vertical distance falls to about 0.25 eV.", "HSE06 puts a band edge in another valley, so the masses may differ from these.", "The conduction band may be cerium's 4f, which r²SCAN misplaces.", "The magnetic cell is twice as large as the crystal's primitive cell. That folds the bands, so the next band can be the same one, brought from another wavevector."]}, "run_times": {"this_property": ["r²SCAN+rVV10 single point with band energies, 6 runs (12 atoms, 144 k-points, spin-polarised): from 46 s (bands at 52 k-points) to 99 s (bands at 320 k-points) on 16 vCPUs (AMD EPYC), summing to 6.7 min.", "BoltzTraP2, band interpolation and Boltzmann transport (12 atoms, 18 bands, 595 irreducible k-points): 28 s on 4 vCPUs (Intel Xeon).", "Together these used 1.8 vCPU-hours."]}}